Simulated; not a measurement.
{"formula": "Pt5B2", "space_group": "C2/c", "property": "optical response and colour of a metal", "method": {"name": "r²SCAN", "program": "dft", "known_error": "In our tests on 21 metals, its reflectance near 633 nm missed the measured one by 4 percentage points in the median, but by 19 to 28 in copper, TiN and AuAl₂, and in an earlier test by 38 in VN."}, "notes": ["The spectrum is that of independent particles, without local fields or spin–orbit coupling. The free electrons' damping isn't calculated, but taken as 0.1 eV. The transitions between bands are smeared by 0.1 eV, and their lifetimes, which would smooth peaks and dips, are left out.", "A reflectance is a flat surface's at normal incidence, and the colour is that of its mirror reflection in daylight. They and ε are means over polarisations. The film is free-standing and has that mean ε, and the sunlight is AM1.5G. The sphere is far smaller than the wavelength, and a value for a range is a mean over photon energy.", "The lowest plasmon is taken as the first energy at which ε₁ rises through zero with an ε₂ under 2, or under 5 if that zero is sharp. The strongest peak of energy loss can lie far higher. Over 8 eV ε₁ often grazes zero, so the plasmon can be many eV wide, and another zero could have counted. Its energy hasn't been tested against measurement."], "structure": {"cell": {"a": 13.727, "b": 4.78, "c": 5.879, "beta": 103.12}, "sites": [["Pt", "4e", 0, 0.0765, 0.25], ["Pt", "8f", 0.0917, 0.3979, 0.945], ["Pt", "8f", 0.1972, 0.1167, 0.6492], ["B", "8f", 0.1472, 0.2596, 0.2907]], "relaxed_in": "r²SCAN", "starting_structure": "a calculated one from the Alexandria database"}, "values": {"unscreened_plasma_energy_of_free_electrons_eV": 5.12, "least_unscreened_plasma_energy_over_polarisations_eV": 4.77, "polarisation_of_plasmon_and_onset": "in the direction in which the crystal conducts best", "lowest_plasmon_eV": 21.73, "interband_onset_eV": null, "reflectance_percent": {"450 nm": 42, "550 nm": 51, "633 nm": 54, "650 nm": 54}, "permittivity_at_633_nm": {"ε1": -2.3, "ε2": 17}, "interband_ε2": {"0.5 eV": 54, "0.75 eV": 40, "1 eV": 31, "1.25 eV": 23, "1.5 eV": 20, "2 eV": 16, "3 eV": 11, "5 eV": 10}, "plasmonic_quality_−ε1/ε2_at_633_nm": 0.14, "colour_CIELAB": {"L*": 77, "a*": 0, "b*": 8, "C*": 8}, "sunlight_absorbed_by_an_opaque_piece_percent": 41, "daylight_through_a_10_nm_film_percent": 30, "width_of_hyperbolic_range_eV": 0.0, "absorption_of_a_small_sphere_in_water_um2_per_um3": {"400 to 700 nm": 18, "700 to 1350 nm": 5.9}, "mean_interband_ε2_from_800_to_2500_nm": 32}, "ground_state": {"method": "r²SCAN", "program": "dft", "energy_above_hull_meV_per_atom": 38, "magnetic_order": "none"}, "notes_on_the_results": {"notes": ["The DFT code found the electrons' ground state again for the spectrum, with its own PAW datasets, at the structure that an earlier build had relaxed. The spectrum's ε₁ includes, at each photon energy, the part from the empty bands above those that are summed, and from the atoms' cores where their datasets allow that.", "The free electrons' plasma energy is 5.12 eV (5.5 along a, 5.1 along b and 4.8 perpendicular to the ab plane). The plasmon is given for light polarised in the direction in which the crystal conducts best. That polarisation's ε₁ first rises through zero at 2.59 eV, but with an ε₂ of 12 that is too damped to count as a plasmon. The lowest zero that is sharp, or has little loss, is the plasmon at 21.73 eV.", "For light polarised in the direction in which the crystal conducts best, the ε₂ of the transitions between bands is already over 1 at 0.3 eV, the lowest energy that is looked at, so no onset is given. A clear window, in which it stays under 1 just above the plasmon, is looked for only where the plasmon lies under 5 eV.", "At 633 nm, by axis, ε is −5.4 + 18i at 38° from a, −3.2 + 15i along b and 1.7 + 17i at 51° from c. Depending on the polarisation, the reflectance runs from 49 to 59%, a contrast of 9 points by the unrounded values.", "The absorption of a small sphere of it in water has no strong, clear peak between 0.5 and 5 eV, but rises to 44 μm² per μm³ by 5 eV. The sphere's plasmon needs ε₁ near −3.5 and a small ε₂.", "From 1.78 eV to 2.84 eV, ε₁ is negative for one polarisation and positive for another. But to count as hyperbolic it has to be larger in size than ε₂ in both, and no such range is 0.05 eV wide. Within that stretch it comes nearest at 2.32 eV, where ε is −3.3 + 13i at 31° from a and 1.7 + 15i at 44° from c.", "ε₁ only grazes zero at the plasmon of 21.73 eV, so a small change in ε₁ would remove that crossing. At energies just above the plasmon it stays under 0.04, and it turns negative again at 22.17 eV. Its widest positive stretch after that is from 22.84 eV to 23.30 eV."]}, "run_times": {"this_property": ["r²SCAN single point with independent-particle optics (14 atoms, 360 k-points, 111 empty bands, k·p interpolation between the k-points): 2.8 min on 16 vCPUs (Intel Xeon)."]}}